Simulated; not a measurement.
{"series": "Mn (in place of Al) paired with another guest in NiAl", "what_changes": "the other guest", "about": "These values are gathered from the members' own records, and the series may have further members that aren't given here. A pair of members is compared in the methods that have both. The methods disagree on it if two put it in opposite orders, each by more than any stated margin, and it's otherwise too close to tell if one is within that margin. Signs are counted likewise. A percentage is null where the mean size is within the margin. Agreement between methods doesn't show that they're right.", "quantities": [{"quantity": "the greatest binding energy among the forms calculated, positive where the two attract, in eV", "methods_and_checks": ["Plane-wave PAW DFT in VASP 6.6.1, at 0 K and with no zero-point energy, in one periodic supercell of the ideal crystal. The learned potential PET-MAD proposed starts, and r²SCAN relaxed them. PBEsol and RPBE are single points on those structures, scaled to each one's own volume, and might themselves prefer others. All three share r²SCAN's corrections for a denser k-mesh and for elastic images. Against five measured pairs of substitutional metals in Cu and Ag, r²SCAN's mean error is 0.03 eV (29%), and it missed our mark on their differences, so close members may be out of order. It binds six measured pairs with interstitial guests in Nb and Ta 8 to 80% too weakly, which met our mark for two interstitials, and missed it for an interstitial with a substitutional guest. Compounds haven't been checked. In three tests in Al and Cu, a larger cell moved r²SCAN's values by 0.001 to 0.08 eV (2 to 60%)."], "members": [{"member": "C (off-centre in a vacancy of Ni)", "note": "r²SCAN's are 1.90 Å apart. Its own record lists doubts.", "r²SCAN": 0.61, "PBEsol": 0.831, "RPBE": 0.682}, {"member": "Mn (in place of Al)", "note": "r²SCAN's are 4.04 Å apart.", "r²SCAN": 0.016, "PBEsol": 0.011, "RPBE": 0.012}, {"member": "O (off-centre in a vacancy of Ni)", "note": "r²SCAN's are 2.11 Å apart. Its own record lists doubts.", "r²SCAN": 0.152, "PBEsol": 0.085, "RPBE": 0.1}], "agreement": {"margin": 0.02, "all methods": {"on_each_member's_sign": {"agree": 2, "disagree": 0, "too_close_to_tell": 1}, "on_each_pair's_order": {"agree": 3, "disagree": 0}}, "PBEsol against r²SCAN": {"on_each_member's_sign": {"agree": 2, "disagree": 0, "too_close_to_tell": 1}, "on_each_pair's_order": {"agree": 3, "disagree": 0}, "mean_difference": 0.0497, "mean_absolute_difference_as_percent_of_the_mean_size": 37.7, "mean_absolute_difference_in_changes_between_members_as_percent_of_their_mean_size": 48.5}, "RPBE against r²SCAN": {"on_each_member's_sign": {"agree": 2, "disagree": 0, "too_close_to_tell": 1}, "on_each_pair's_order": {"agree": 3, "disagree": 0}, "mean_difference": 0.00533, "mean_absolute_difference_as_percent_of_the_mean_size": 16.5, "mean_absolute_difference_in_changes_between_members_as_percent_of_their_mean_size": 20.9}}}, {"quantity": "the binding energy of the closest form calculated (r²SCAN's lowest of any within 0.15 Å of the least distance), positive where the two attract, in eV", "methods_and_checks": ["Plane-wave PAW DFT in VASP 6.6.1, at 0 K and with no zero-point energy, in one periodic supercell of the ideal crystal. The learned potential PET-MAD proposed starts, and r²SCAN relaxed them. PBEsol and RPBE are single points on those structures, scaled to each one's own volume, and might themselves prefer others. All three share r²SCAN's corrections for a denser k-mesh and for elastic images. Against five measured pairs of substitutional metals in Cu and Ag, r²SCAN's mean error is 0.03 eV (29%), and it missed our mark on their differences, so close members may be out of order. It binds six measured pairs with interstitial guests in Nb and Ta 8 to 80% too weakly, which met our mark for two interstitials, and missed it for an interstitial with a substitutional guest. Compounds haven't been checked. In three tests in Al and Cu, a larger cell moved r²SCAN's values by 0.001 to 0.08 eV (2 to 60%)."], "members": [{"member": "C (off-centre in a vacancy of Ni)", "note": "r²SCAN's are 1.90 Å apart. Its own record lists doubts.", "r²SCAN": 0.61, "PBEsol": 0.831, "RPBE": 0.682}, {"member": "Mn (in place of Al)", "note": "r²SCAN's are 2.87 Å apart.", "r²SCAN": -0.056, "PBEsol": -0.113, "RPBE": -0.088}, {"member": "O (off-centre in a vacancy of Ni)", "note": "r²SCAN's are 2.11 Å apart. Its own record lists doubts.", "r²SCAN": 0.152, "PBEsol": 0.085, "RPBE": 0.1}], "agreement": {"margin": 0.02, "all methods": {"on_each_member's_sign": {"agree": 3, "disagree": 0}, "on_each_pair's_order": {"agree": 3, "disagree": 0}}, "PBEsol against r²SCAN": {"on_each_member's_sign": {"agree": 3, "disagree": 0}, "on_each_pair's_order": {"agree": 3, "disagree": 0}, "mean_difference": 0.0323, "mean_absolute_difference_as_percent_of_the_mean_size": 42.2, "mean_absolute_difference_in_changes_between_members_as_percent_of_their_mean_size": 43.2}, "RPBE against r²SCAN": {"on_each_member's_sign": {"agree": 3, "disagree": 0}, "on_each_pair's_order": {"agree": 3, "disagree": 0}, "mean_difference": -0.004, "mean_absolute_difference_as_percent_of_the_mean_size": 19.1, "mean_absolute_difference_in_changes_between_members_as_percent_of_their_mean_size": 18.6}}}]}